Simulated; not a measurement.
{"formula": "Y2CSb", "space_group": "R-3m", "property": "orbital make-up of the electronic states", "method": {"name": "r²SCAN, with Löwdin's projections of the states", "program": "our DFT code", "known_error": "In our tests on 61 crystals, our DFT code and VASP agreed within 0.05 eV on a centre and 1 point on a share nine times in ten, but another choice of orbitals often changes a share by 10 to 60% of itself, and typically moves a centre by 0.1 eV, or by 0.3 for an early metal's d and 0.7 for a metal's p."}, "notes": ["Our DFT code projects the states on free atoms' orbitals, made orthogonal by Löwdin's method, and our own script averages over energy, so counts and shares are approximate.", "A shell's centre is the mean energy of the middle 80% of its filled states, over all its element's atoms, and its marks are the means around their 10% and 90% points. Its count includes its share of the bonds, so a formally empty shell has one too.", "Energies are from the Fermi level, and states are counted down to −17 eV. A shell may have gaps between its marks, so its centre is a mean and needn't be a level. Weight in a distant band can pull a mark far out, and the centre too.", "Densities of states are of both spins, and are converged to about 5%, except beside narrow peaks and in dips. Those at the Fermi level are averaged over about 0.1 eV, so beside a steep edge they take in its tail.", "The rest of the states lies in shells that aren't named, such as most elements' outer s, or in no orbital, as between the atoms. Most metals' empty p shells aren't projected on, so their neighbours' counts and shares take in part of that weight.", "The d shell of Y is wide enough to take in part of the neighbours' states, so its weight in the filled states and at the Fermi level can be too high.", "These states are calculated without spin–orbit coupling, which would split Sb 5p."], "values": {"filled_shells": {"Y 4d": {"electrons_per_atom": 1.9, "centre_eV": null, "lower_mark_eV": null, "upper_mark_eV": -1.0}, "C 2p": {"electrons_per_atom": 3.4, "centre_eV": -1.66, "lower_mark_eV": -2.8, "upper_mark_eV": -1.2}, "Sb 5s": {"electrons_per_atom": 1.6, "centre_eV": -9.26, "lower_mark_eV": -10.4, "upper_mark_eV": -6.8}, "Sb 5p": {"electrons_per_atom": 3.6, "centre_eV": -2.51, "lower_mark_eV": -4.1, "upper_mark_eV": -0.8}}, "states_at_the_fermi_level_per_eV_per_atom": 0.26, "mean_states_per_eV_per_atom_in_ranges_from_the_fermi_level": {"−1.5 to 0 eV": 0.67, "−0.3 to 0 eV": 0.25, "0 to 0.3 eV": 0.25, "0 to 1.5 eV": 0.41}, "shares_at_the_fermi_level_percent": {"Y 4d": 49, "Sb 5p": 44, "C 2p": 2, "Sb 5s": 1, "the rest": 3}, "states_at_the_fermi_level_per_eV_per_atom_of_its_element": {"Y 4d": 0.25, "C 2p": 0.026, "Sb 5s": 0.009, "Sb 5p": 0.46}}, "structure": {"cell": {"a": 3.694, "c": 22.452}, "sites": [["Y", "6c", 0, 0, 0.274], ["C", "3a", 0, 0, 0], ["Sb", "3b", 0, 0, 0.5]], "relaxed_in": "r²SCAN", "starting_structure": "a calculated one from the Alexandria database"}, "ground_state": {"method": "r²SCAN", "program": "our DFT code", "energy_above_hull_meV_per_atom": 136, "magnetic_order": "none"}, "notes_on_the_results": {"notes": ["Part of Y 4d lies far down, among the s bands, which pull its lower mark down to −8.8 eV, and can pull its centre too, which comes out at −2.65 eV, so neither is given as a value.", "Within 1.5 eV of the Fermi level the density of states, per eV and atom and averaged over about 0.1 eV, is highest (2.36) at −1.30 eV. It stays above half of that from −1.63 to −1.18 eV, which reaches beyond those 1.5 eV. Within 1.5 eV of the Fermi level it is lowest (0.19) at −0.65 eV."]}, "run_times": {"this_property": ["Our DFT code, r²SCAN single point with density of states (4 atoms, 11×11×11 k-mesh, 21×21×21 k-mesh for the density of states): 17 s on 16 vCPUs (Intel Xeon)."]}}